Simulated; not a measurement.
{"formula": "Mg4ZrAu5", "space_group": "P4/mmm", "property": "magnetic ground state among collinear orders", "method": {"name": "r²SCAN", "program": "dft", "known_error": "On metals with no moment on V to Ni or in an f shell in our tests, it told rightly whether a magnet has a net moment or is an antiferromagnet in 4 of 7, gave moments to 7 of 18 that have no magnetic order, and made weak magnets' moments several times too large. Its competing phases and elements may have used any of our builds. Put on one zero, their energies agreed within 0.13 meV per atom in nine of ten, but about one magnetic run in fifty ended in another state."}, "notes": ["The moments are spins alone, and a site's is that within a sphere whose radius is about 0.4 of its atom's shortest bond.", "The values with spin–orbit coupling rest on a further run, with no atom moved and the spins started along c. All the others leave it out.", "The polarisation is averaged over about 0.1 eV.", "r²SCAN can give a metal moments that are too large, or that the real one lacks, and can choose the wrong order."], "caution": "Some of these results are doubtful; see the notes after them.", "values": {"magnetic_order": "ferromagnetic", "kind_of_order_is_decided_in_this_method": false, "net_moment_μB_per_formula_unit": 0.68, "magnetisation_T": 0.044, "site_moments_μB": {"Zr": 0.44}, "spin_polarisation_at_fermi_level_percent": 12, "with_spin_orbit": {"sizes_of_spin_moments_μB": {"Zr": 0.46}, "net_spin_moment_μB_per_formula_unit": 0.73}, "without_it_on_the_same_k_points": {"sizes_of_spin_moments_μB": {"Zr": 0.48}, "net_spin_moment_μB_per_formula_unit": 0.77}, "list_of_orders": [{"order": "parallel spins", "energy_meV_per_magnetic_atom": 0}, {"order": "spins opposed in none of the Zr–Zr pairs at 3.24 Å, none at 4.58 Å and all at 17.11 Å", "energy_meV_per_magnetic_atom": 0.0}, {"order": "spins opposed in 1/4 of the Zr–Zr pairs at 3.24 Å, half at 4.58 Å and none at 17.11 Å", "energy_meV_per_magnetic_atom": 16.2}, {"order": "spins opposed in half of the Zr–Zr pairs at 3.24 Å, half at 4.58 Å and none at 17.11 Å", "energy_meV_per_magnetic_atom": 29}]}, "structure": {"cell": {"a": 3.241, "c": 17.105}, "sites": [["Mg", "2g", 0, 0, 0.2085], ["Mg", "2g", 0, 0, 0.403], ["Zr", "1a", 0, 0, 0], ["Au", "1d", 0.5, 0.5, 0.5], ["Au", "2h", 0.5, 0.5, 0.1098], ["Au", "2h", 0.5, 0.5, 0.3057]], "relaxed_in": "r²SCAN", "starting_structure": "a calculated one from the Alexandria database"}, "ground_state": {"method": "r²SCAN", "program": "dft", "energy_above_hull_meV_per_atom": 18}, "notes_on_the_results": {"notes": ["By their coarse meshes of k-points, the list's energies can be several meV off.", "The magnetic order is undecided, since the lowest states are too close to rank with confidence. One of them has opposed spins and no net moment, and the values are for another.", "This is the lowest state found from nine collinear starts. The list's distances and energies, per Zr, are from rougher runs with fewer k-points, on the structure relaxed from parallel spins. With the full k-points, and relaxed only where that promised a gain, the best other state lies 0.3 meV per Zr higher. The list leaves out further states, from +34 up."]}}